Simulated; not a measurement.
{"formula": "CaAgAs", "space_group": "P2_1/m", "property": "orbital make-up of the electronic states", "method": {"name": "r²SCAN, with Löwdin's projections of the states", "program": "our DFT code", "known_error": "In our tests on 61 crystals, our DFT code and VASP agreed within 0.05 eV on a centre and 1 point on a share nine times in ten, but another choice of orbitals often changes a share by 10 to 60% of itself, and typically moves a centre by 0.1 eV, or by 0.3 for an early metal's d and 0.7 for a metal's p."}, "notes": ["Our DFT code projects the states on free atoms' orbitals, made orthogonal by Löwdin's method, and our own script averages over energy, so counts and shares are approximate.", "A shell's centre is the mean energy of the middle 80% of its filled states, over all its element's atoms, and its marks are the means around their 10% and 90% points. Its count includes its share of the bonds, so a formally empty shell has one too.", "Energies are from the Fermi level, and states are counted down to −12 eV, or −17 for As 4s and As 4p. A shell may have gaps between its marks, so its centre is a mean and needn't be a level. Weight in a distant band can pull a mark far out, and the centre too.", "Densities of states are of both spins, and are converged to about 5%, except beside narrow peaks and in dips. Those at the Fermi level are averaged over about 0.1 eV, so beside a steep edge they take in its tail.", "The rest of the states lies in shells that aren't named, such as most elements' outer s, or in no orbital, as between the atoms. Most metals' empty p shells aren't projected on, so their neighbours' counts and shares take in part of that weight.", "The empty d shell of Ca is projected on for the shares, and not for the counts.", "The d shell of Ca is wide enough to take in part of the neighbours' states, so its weight at the Fermi level can be too high."], "caution": "The crystal's structure or ground state is in some doubt; see the notes after the results.", "values": {"filled_shells": {"Ag 4d": {"electrons_per_atom": 9.9, "centre_eV": -5.22, "lower_mark_eV": -5.9, "upper_mark_eV": -3.9}, "As 4s": {"electrons_per_atom": 1.8, "centre_eV": -11.25, "lower_mark_eV": -11.6, "upper_mark_eV": -7.7}, "As 4p": {"electrons_per_atom": 4.7, "centre_eV": -2.89, "lower_mark_eV": -5.7, "upper_mark_eV": -1.3}}, "states_at_the_fermi_level_per_eV_per_atom": 0.001, "mean_states_per_eV_per_atom_in_ranges_from_the_fermi_level": {"−1.5 to 0 eV": 0.22, "−0.3 to 0 eV": 0.008, "0 to 0.3 eV": 0.002, "0 to 1.5 eV": 0.25}, "shares_at_the_fermi_level_percent": {"As 4p": 63, "Ag 4d": 12, "Ca 3d": 9, "As 4s": 6, "the rest": 10}, "states_at_the_fermi_level_per_eV_per_atom_of_its_element": {"Ca 3d": 0.0, "Ag 4d": 0.001, "As 4s": 0.0, "As 4p": 0.003}}, "structure": {"cell": {"a": 7.247, "b": 4.284, "c": 12.423, "beta": 90.19}, "sites": [["Ca", "2e", 0.0343, 0.25, 0.123], ["Ca", "2e", 0.1627, 0.25, 0.4177], ["Ca", "2e", 0.5361, 0.25, 0.2083], ["Ag", "2e", 0.1342, 0.25, 0.7069], ["Ag", "2e", 0.5005, 0.25, 0.5875], ["Ag", "2e", 0.6355, 0.25, 0.9587], ["As", "2e", 0.2498, 0.25, 0.9187], ["As", "2e", 0.7529, 0.25, 0.4141], ["As", "2e", 0.7572, 0.25, 0.7498]], "relaxed_in": "r²SCAN", "starting_structure": "a calculated one from the Alexandria database"}, "ground_state": {"method": "r²SCAN", "program": "our DFT code", "energy_above_hull_meV_per_atom": 8, "magnetic_order": "none"}, "notes_on_the_results": {"notes": ["Within 1.5 eV of the Fermi level the density of states, per eV and atom and averaged over about 0.1 eV, is highest (0.77) at +1.40 eV. Unaveraged, it is under 0.002, as in a gap or a very light band, from about −0.07 to +0.17 eV.", "The remaining notes are on the crystal's structure and ground state.", "The crystal lies 8 meV per atom above another structure of this formula, a measured one (COD 7209305) in space group P-62m.", "The ground state's bands, in r²SCAN, touch or overlap only slightly, and that functional can close a real gap."]}, "run_times": {"this_property": ["Our DFT code, r²SCAN single point with density of states, 2 runs (18 atoms, 84 k-points, 810-point k-mesh for the density of states): 51 to 52 s each on 16 vCPUs (AMD EPYC).", "Of these, the runs added for the analysis of the shells (methods run: r²SCAN) used 14 vCPU-minutes.", "Of these, the runs added for the analysis of the Fermi level (methods run: r²SCAN) used 14 vCPU-minutes.", "A calculation may also rest on runs that weren't added for it."]}}